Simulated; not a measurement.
{"formula": "V2SiO4", "space_group": "Pnma", "property": "band gap and magnetic moments under pressure", "method": {"name": "r²SCAN+U (U = 1 eV on V), from cells of slightly less and more volume with the shape and atoms relaxed, at 0 K", "program": "dft", "known_error": "In our tests of r²SCAN on nine mostly stiff crystals without moments, the gap's dE/d ln V was on average 1.0 eV from the measured one and its dE/dP 7 meV per GPa, though a soft crystal's error per GPa can be many times that, and those tests say nothing of a magnet's slopes."}, "notes": ["The remaining notes are on the crystal's structure and ground state.", "A non-collinear magnetic order, of which none was calculated, may be lower.", "In our tests on oxides, the gap in r²SCAN with a U missed measured ones by 0.5 eV on average, and was about as often too wide as too narrow.", "r²SCAN+U can choose the wrong magnetic order, or give one to a crystal that really has none."], "caution": "Some of these results are doubtful; see the notes after them.", "structure": {"cell": {"a": 10.484, "b": 6.076, "c": 4.862}, "sites": [["V", "4a", 0, 0, 0], ["V", "4c", 0.2274, 0.25, 0.494], ["Si", "4c", 0.4053, 0.25, 0.9281], ["O", "4c", 0.05, 0.25, 0.7066], ["O", "4c", 0.405, 0.25, 0.2605], ["O", "8d", 0.1614, 0.5362, 0.2786]], "relaxed_in": "r²SCAN+U (U = 1 eV on V)", "starting_structure": "a calculated one from the Alexandria database"}, "values": {"gap_slope_with_pressure_meV_per_GPa": -1.2, "gap_slope_with_log_volume_eV": 0.17, "least_direct_gap_slope_with_log_volume_eV": 0.26, "log_moment_slope_with_log_volume": 0.15, "hydrostatic_bulk_modulus_GPa": 140}, "ground_state": {"method": "r²SCAN+U", "program": "dft", "energy_above_hull_meV_per_atom": 27, "band_gap_eV": 2.14, "magnetic_order": "antiferromagnetic", "kind_of_order_is_decided_in_this_method": false}, "notes_on_the_results": {"notes": ["With 2% less and more volume (steps of 0.02 in ln V), and the shape and atoms relaxed, in the same magnetic order, the pressure changes by +2.92 and −2.68 GPa, which is a bulk modulus of 140 GPa. Each 1% of volume changes a by 0.43%, b by 0.41% and c by 0.17%.", "The r²SCAN+U gap changes by −2 meV when squeezed and by +5 meV when stretched, so dE/d ln V is 0.17 eV and dE/dP is −1.2 meV per GPa. The two sides differ, so that slope is rough.", "The least direct gap changes by −5 meV when squeezed and by +6 meV when stretched, so its dE/d ln V is 0.26 eV and its dE/dP is −1.9 meV per GPa.", "The integral of the spin density's size, which is 0.84 μB per atom, changes by −0.32% when squeezed and by +0.30% when stretched, so d ln m/d ln V is 0.15.", "A slope of under 1 eV in the volume is within the method's error, so even its sign is unsure.", "The remaining notes are on the crystal's structure and ground state.", "The crystal lies 27 meV per atom above another structure of this formula, one from the Materials Project in space group Fd-3m.", "The magnetic order is undecided, since the lowest states are too close to rank with confidence.", "In its magnetic order, a distortion shifts atoms by up to 0.04 Å, which is averaged out in the structure that is given."]}, "run_times": {"this_property": ["r²SCAN+U relaxation in a fixed cell, 6 runs (28 atoms, 120 k-points, spin-polarised): from 63 s (2 steps) to 2.4 min (5 steps) on 16 vCPUs (AMD EPYC), summing to 9.6 min.", "r²SCAN+U single point with band energies, 3 runs (28 atoms, 120 k-points, spin-polarised): from 50 s (bands at 46 k-points) to 61 s (bands at 66 k-points) on 16 vCPUs (AMD EPYC), summing to 2.9 min.", "Together these used 3.3 vCPU-hours."]}}